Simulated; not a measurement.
{"formula": "HfPdAu", "space_group": "P4/nmm", "property": "orbital make-up of the electronic states", "method": {"name": "r²SCAN, with Löwdin's projections of the states", "program": "our DFT code", "known_error": "In our tests on 61 crystals, our DFT code and VASP agreed within 0.05 eV on a centre and 1 point on a share nine times in ten, but another choice of orbitals often changes a share by 10 to 60% of itself, and typically moves a centre by 0.1 eV, or by 0.3 for an early metal's d and 0.7 for a metal's p."}, "notes": ["Our DFT code projects the states on free atoms' orbitals, made orthogonal by Löwdin's method, and our own script averages over energy, so counts and shares are approximate.", "A shell's centre is the mean energy of the middle 80% of its filled states, over all its element's atoms, and its marks are the means around their 10% and 90% points. Its count includes its share of the bonds, so a formally empty shell has one too.", "Energies are from the Fermi level, and states are counted down to −12 eV, or −17 for Hf 5d. A shell may have gaps between its marks, so its centre is a mean and needn't be a level. Weight in a distant band can pull a mark far out, and the centre too.", "Densities of states are of both spins, and are converged to about 5%, except beside narrow peaks and in dips. Those at the Fermi level are averaged over about 0.1 eV, so beside a steep edge they take in its tail.", "The rest of the states lies in shells that aren't named, such as most elements' outer s, or in no orbital, as between the atoms. Most metals' empty p shells aren't projected on, so their neighbours' counts and shares take in part of that weight.", "These states are calculated without spin–orbit coupling, which would split Au 5d and Hf 5d."], "structure": {"origin_choice": 2, "cell": {"a": 3.491, "c": 8.649}, "sites": [["Hf", "2c", 0.25, 0.25, 0.2388], ["Pd", "2c", 0.25, 0.25, 0.9135], ["Au", "2c", 0.25, 0.25, 0.588]], "relaxed_in": "r²SCAN", "starting_structure": "a calculated one from the Open Quantum Materials Database"}, "values": {"filled_shells": {"Hf 5d": {"electrons_per_atom": 3.0, "centre_eV": -3.04, "lower_mark_eV": -6.3, "upper_mark_eV": -0.6}, "Pd 4d": {"electrons_per_atom": 9.2, "centre_eV": -3.5, "lower_mark_eV": -5.0, "upper_mark_eV": -2.1}, "Au 5d": {"electrons_per_atom": 9.5, "centre_eV": -5.37, "lower_mark_eV": -6.8, "upper_mark_eV": -3.6}}, "states_at_the_fermi_level_per_eV_per_atom": 0.31, "mean_states_per_eV_per_atom_in_ranges_from_the_fermi_level": {"−1.5 to 0 eV": 0.4, "−0.3 to 0 eV": 0.31, "0 to 0.3 eV": 0.32, "0 to 1.5 eV": 0.4}, "shares_at_the_fermi_level_percent": {"Hf 5d": 50, "Pd 4d": 10, "Au 5d": 4, "the rest": 36}, "states_at_the_fermi_level_per_eV_per_atom_of_its_element": {"Hf 5d": 0.47, "Pd 4d": 0.093, "Au 5d": 0.035}}, "ground_state": {"method": "r²SCAN", "program": "our DFT code", "energy_above_hull_meV_per_atom": 19, "magnetic_order": "none"}, "notes_on_the_results": {"notes": ["Within 1.5 eV of the Fermi level the density of states, per eV and atom and averaged over about 0.1 eV, is highest (0.69) at the upper end of that range. Within 1.5 eV of the Fermi level it is lowest (0.23) at +0.65 eV.", "The remaining notes are on the crystal's structure and ground state.", "The crystal lies 19 meV per atom above another structure of this formula, one from OQMD in space group I4mm."]}, "run_times": {"this_property": ["Our DFT code, r²SCAN single point with density of states (6 atoms, 400 k-points, 2,888-point k-mesh for the density of states): 41 s on 4 vCPUs (AMD EPYC)."]}}